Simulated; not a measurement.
{"formula": "La2MgNi2", "space_group": "P4/mbm", "property": "core-level binding energy in X-ray photoemission", "of": {"line": "Ni 2p3/2"}, "method": {"name": "HSE06 without the valence electrons' spin–orbit coupling, with a core electron lifted to the Fermi level on one atom in a supercell of 40 atoms, and the valence electrons relaxed (ΔSCF)", "program": "dft", "known_error": "In our tests without moments, this calculation in HSE06 put 15 measured lines of elements past Ti too low by 0.4 to 2.8 eV, so only differences between one element's crystals should be set against measurements."}, "notes": ["The energies are the calculation's own, with no measured line to set their scale. In the supercell, the DFT code's search for a lower state of the electrons was off. Satellites, vibrations and surfaces are left out."], "caution": "The crystal's structure or ground state is in some doubt; see the notes after the results.", "structure": {"cell": {"a": 7.632, "c": 3.889}, "sites": [["La", "4g", 0.1731, 0.6731, 0], ["Mg", "2b", 0, 0, 0.5], ["Ni", "4h", 0.3805, 0.8805, 0.5]], "relaxed_in": "r²SCAN", "starting_structure": "a calculated one from the Materials Project"}, "values": {"binding_energy_from_the_fermi_level_eV": 850.02, "counted_from": "the Fermi level"}, "ground_state": {"method": "r²SCAN", "program": "dft", "energy_above_hull_meV_per_atom": 0, "magnetic_order": "none"}, "notes_on_the_results": {"notes": ["The same calculation in plain r²SCAN gives 855.47 eV. Part of that difference is the core's own, and alike in all of the element's crystals.", "The remaining notes are on the crystal's structure and ground state.", "Learned potentials relaxed some other structures of this formula and put them higher, and DFT didn't calculate them, so one may still be lower."]}, "run_times": {"this_property": ["HSE06 single point (10 atoms, 108 k-points): 2.4 min on 16 vCPUs (Intel Xeon).", "HSE06 ΔSCF core-level binding energy from a ground state and a spin-polarised core-hole run (40 atoms, 3×3×3 k-mesh): 46 min on 32 vCPUs (Intel Xeon).", "r²SCAN single point (10 atoms, 108 k-points): 10 s on 4 vCPUs (Intel Xeon).", "r²SCAN ΔSCF core-level binding energy from a ground state and a spin-polarised core-hole run (40 atoms, 3×3×3 k-mesh): 2.0 min on 16 vCPUs (AMD EPYC).", "Together these used 26 vCPU-hours."]}}